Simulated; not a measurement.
{"formula": "Sc8AgGa2", "space_group": "C2/m", "property": "relaxed structure and formation energy", "method": {"name": "r²SCAN", "program": "dft", "known_error": "On alloys and other crystals with few anions or none in our tests, it missed measured formation enthalpies by 0.05 eV per atom and volumes by 1.5% on average. Its competing phases and elements may have used any of our builds. Put on one zero, their energies agreed within 0.13 meV per atom in nine of ten, but about one magnetic run in fifty ended in another state."}, "notes": ["A learned potential took the relaxation's first steps, and DFT finished it. No distortion of lower symmetry was looked for, except any that an order of spins or orbitals brings, so the crystal may be unstable against one.", "The hull is built from a list of measured and predicted phases of these elements, in the same method. Most of those were relaxed by a learned potential and then loosely by DFT, which in a few left the potential's cell as it was.", "In our tests the cohesive energies of 22 transition metals missed by 0.4 eV per atom on average, and a compound carries its elements' errors in proportion.", "The states at the Fermi level are averaged over about 0.1 eV.", "A label such as Sc1 counts that element's sites, in the structure's order.", "The formation energy is relative to hcp Sc (ferromagnetic in r²SCAN, unlike the real metal; the moments lower that metal by about 40 meV per Sc atom), fcc Ag and α-Ga.", "Our list of phases has no other structure of this formula, so none was compared."], "caution": "Some of these results are doubtful; see the notes after them.", "structure": {"cell": {"a": 17.139, "b": 4.605, "c": 6.367, "beta": 104.51}, "sites": [["Sc", "4i", 0.0933, 0, 0.4708], ["Sc", "4i", 0.1618, 0, 0.971], ["Sc", "4i", 0.2938, 0, 0.688], ["Sc", "4i", 0.4746, 0, 0.2344], ["Ag", "2a", 0, 0, 0], ["Ga", "4i", 0.3141, 0, 0.2664]], "relaxed_in": "r²SCAN", "before_relaxation": {"source": "a calculated one from the Alexandria database", "space_group": "C2/m", "cell": {"a": 16.579, "b": 4.653, "c": 6.511, "beta": 104.59}, "sites": [["Sc", "4i", 0.0937, 0, 0.4661], ["Sc", "4i", 0.1641, 0, 0.9549], ["Sc", "4i", 0.302, 0, 0.7055], ["Sc", "4i", 0.4753, 0, 0.2416], ["Ag", "2a", 0, 0, 0], ["Ga", "4i", 0.3086, 0, 0.2809]]}}, "values": {"formation_energy_eV_per_atom": -0.269, "energy_above_hull_meV_per_atom": 80, "cohesive_energy_eV_per_atom": 3.98, "band_gap_eV": 0.0, "states_at_fermi_level_per_eV_per_atom": 0.64, "unenhanced_sommerfeld_coefficient_mJ_per_K2_per_mol_of_atoms": 1.5, "density_g_per_cm3": 4.14, "volume_Å3_per_atom": 22.11, "magnetic_order": "antiferromagnetic", "kind_of_order_is_decided_in_this_method": true, "net_moment_μB_per_formula_unit": 0.0, "dimensions_of_bonding": 3, "is_polar": false, "nearest_neighbours_Å": {"Sc–Ga": 2.79, "Sc–Ag": 2.83}, "neighbours": {"Sc1": "1 Ag at 3.02 Å, 2 Ga at 3.05 Å and 10 Sc at 3.11 to 3.66 Å", "Sc2": "3 Ga (1 at 2.81 and 2 at 2.84 Å), 1 Ag at 2.83 Å and 9 Sc at 3.11 to 3.74 Å", "Sc3": "3 Ga (1 at 2.79 and 2 at 3.01 Å) and 8 Sc at 3.12 to 3.39 Å", "Sc4": "1 Ga at 2.81 Å, 2 Ag at 2.84 Å and 8 Sc at 3.19 to 3.36 Å", "Ag": "8 Sc (2 at 2.83, 4 at 2.84 and 2 at 3.02 Å) [cube]", "Ga": "9 Sc at 2.79 to 3.05 Å"}, "lowest_mixture_of_other_formulas": [{"formula": "Sc2Ga", "space_group": "P6_3/mmc", "share_of_atoms": 0.545, "formation_energy_eV_per_atom": -0.543, "structure_is_by_analogy": true}, {"formula": "Sc2Ag", "space_group": "Fd-3m", "share_of_atoms": 0.273, "formation_energy_eV_per_atom": -0.195, "structure_is_from": "Alexandria"}, {"formula": "Sc", "share_of_atoms": 0.182}], "energy_above_that_mixture_meV_per_atom": 80}, "notes_on_the_results": {"notes": ["DFT often gives a metal weak moments that the real one lacks, so this one's may not be real."]}, "run_times": {"relaxation_and_ground_state": ["The learned potential PET-MAD, first guess at the structure, which DFT may not use (11 atoms): 26 s on 4 vCPUs (Intel Xeon).", "r²SCAN single point, 2 runs (11 atoms): 17 s (200 k-points, light settings) and 31 s (48 k-points, spin-polarised) on 4 vCPUs (AMD EPYC).", "r²SCAN single point, 33 runs (spin-polarised): from 15 s (11 atoms, 200 k-points, light settings) to 2.7 min (22 atoms, 120 k-points, light settings) on 16 vCPUs, summing to 35 min.", "r²SCAN relaxation, 2 runs (spin-polarised): 71 s (22 atoms, 80 k-points, 5 steps) and 74 s (11 atoms, 196 k-points, 8 steps) on 16 vCPUs (AMD EPYC).", "r²SCAN single point with band energies (22 atoms, 192 k-points, bands at 161 k-points, spin-polarised): 2.7 min on 16 vCPUs (Intel Xeon).", "Together these used 11 vCPU-hours."]}}